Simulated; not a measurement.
{"formula": "KNaHgTe2", "space_group": "I-4m2", "property": "band gap", "method": {"name": "HSE06, without phonons or spin–orbit coupling, but for the values that name the coupling", "program": "dft", "known_error": "In our tests on 27 semiconductors to which it gave under 1 eV, HSE06 missed the measured gap by 0.2 eV on average."}, "notes": ["The change that spin–orbit coupling makes to the gap is from HSE06 made self-consistent with it.", "In our tests on 16 gaps under 4 eV, HSE06 with the coupling was 0.2 eV narrower than measured on average, and it can be 1 eV narrower in an ionic crystal.", "The remaining notes are on the crystal's structure and ground state.", "The ground state's two gaps alone don't show whether spin–orbit coupling has inverted the bands."], "caution": "The crystal's structure or ground state is in some doubt; see the notes after the results.", "values": {"band_gap_eV": 0.89, "gap_type": "direct", "valence_top_at": "Γ", "conduction_bottom_at": "Γ", "least_direct_gap_eV": 0.89, "band_gap_with_spin_orbit_eV": 0.74, "least_direct_gap_with_spin_orbit_eV": 0.74}, "structure": {"cell": {"a": 4.639, "c": 15.137}, "sites": [["K", "2a", 0, 0, 0], ["Na", "2c", 0, 0.5, 0.25], ["Hg", "2d", 0, 0.5, 0.75], ["Te", "4e", 0, 0, 0.3712]], "relaxed_in": "r²SCAN+rVV10", "starting_structure": "a calculated one from the Alexandria database"}, "ground_state": {"method": "r²SCAN+rVV10", "program": "dft", "energy_above_hull_meV_per_atom": 21, "band_gap_eV": 0.57, "band_gap_with_spin_orbit_eV": 0.45, "magnetic_order": "none"}, "notes_on_the_results": {"notes": ["The remaining notes are on the crystal's structure and ground state.", "The crystal lies 21 meV per atom above another structure of this formula, one from our own calculations in space group Cm."]}, "run_times": {"this_property": ["HSE06 single point with band energies (5 atoms, 147 k-points, bands at 3 k-points): 43 s on 16 vCPUs (Intel Xeon).", "HSE06+SOC single point (5 atoms, 147 k-points): 1.9 min on 16 vCPUs (Intel Xeon).", "Together these used 42 vCPU-minutes."]}}